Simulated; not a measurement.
{"formula": "La2ThRe2N6", "space_group": "I4/mmm", "property": "optical response and colour of a metal", "method": {"name": "r²SCAN", "program": "dft", "known_error": "In our tests on 21 metals, its reflectance near 633 nm missed the measured one by 4 percentage points in the median, but by 19 to 28 in copper, TiN and AuAl₂, and in an earlier test by 38 in VN."}, "notes": ["The spectrum is that of independent particles, without local fields or spin–orbit coupling. The free electrons' damping isn't calculated, but taken as 0.1 eV. The transitions between bands are smeared by 0.1 eV, and their lifetimes, which would smooth peaks and dips, are left out.", "A reflectance is a flat surface's at normal incidence, and the colour is that of its mirror reflection in daylight. They and ε are means over polarisations. The film is free-standing and has that mean ε, and the sunlight is AM1.5G. The sphere is far smaller than the wavelength, and a value for a range is a mean over photon energy. The dip is the lowest clear local minimum from 390 to 750 nm, and its place is only rough.", "r²SCAN misplaces the f levels of La, so the transitions from or to them are unreliable.", "The lowest plasmon is taken as the first energy at which ε₁ rises through zero with an ε₂ under 2, or under 5 if that zero is sharp. The strongest peak of energy loss can lie far higher. Over 8 eV ε₁ often grazes zero, so the plasmon can be many eV wide, and another zero could have counted. Its energy hasn't been tested against measurement."], "structure": {"cell": {"a": 3.937, "c": 19.857}, "sites": [["La", "4e", 0, 0, 0.1861], ["Th", "2a", 0, 0, 0], ["Re", "4e", 0, 0, 0.4123], ["N", "4e", 0, 0, 0.3046], ["N", "8g", 0, 0.5, 0.0839]], "relaxed_in": "r²SCAN", "starting_structure": "a calculated one, made by putting other elements into a structure from the Materials Project or the Crystallography Open Database and relaxing it with the learned potential PET-OMat"}, "values": {"unscreened_plasma_energy_of_free_electrons_eV": 4.63, "least_unscreened_plasma_energy_over_polarisations_eV": 1.09, "polarisation_of_plasmon_and_onset": "across c", "lowest_plasmon_eV": 14.29, "interband_onset_eV": null, "reflectance_percent": {"450 nm": 31, "550 nm": 29, "633 nm": 38, "650 nm": 44}, "permittivity_at_633_nm": {"ε1": 1.7, "ε2": 4.9}, "dip_in_reflectance": {"wavelength_nm": 580, "reflectance_percent": 27}, "interband_ε2": {"0.5 eV": 15, "0.75 eV": 7.6, "1 eV": 5.8, "1.25 eV": 7.8, "1.5 eV": 11, "2 eV": 4.4, "3 eV": 8.7, "5 eV": 7.7}, "colour_CIELAB": {"L*": 61, "a*": 6, "b*": -2, "C*": 6}, "sunlight_absorbed_by_an_opaque_piece_percent": 54, "daylight_through_a_10_nm_film_percent": 58, "width_of_hyperbolic_range_eV": 0.76, "absorption_of_a_small_sphere_in_water_um2_per_um3": {"400 to 700 nm": 15, "700 to 1350 nm": 8.4}, "mean_interband_ε2_from_800_to_2500_nm": 8.7}, "ground_state": {"method": "r²SCAN", "program": "dft", "energy_above_hull_meV_per_atom": 46, "magnetic_order": "none"}, "notes_on_the_results": {"notes": ["The free electrons' plasma energy is 4.63 eV (5.6 across c and 1.1 along c). The plasmon is given for light polarised across c, where the crystal conducts best. That polarisation's ε₁ first rises through zero at 2.04 eV, but with an ε₂ of 4.7 that is too damped to count as a plasmon. With such a loss a zero counts only if its width is under a fifth of its energy, and this one's width is 0.47 eV. The lowest zero that is sharp, or has little loss, is the plasmon at 14.29 eV.", "Up to 8 eV, the mean ε₂ of the transitions between bands has local peaks of 12 at 1.6 eV and 11 at 3.4 eV. For light polarised across c, the ε₂ of the transitions between bands is already over 1 at 0.3 eV, the lowest energy that is looked at, so no onset is given. A clear window, in which it stays under 1 just above the plasmon, is looked for only where the plasmon lies under 5 eV.", "At 633 nm, by axis, ε is −2.0 + 4.8i across c and 9.0 + 5.1i along c. Depending on the polarisation, it reflects 42% across c and 29% along c, a contrast of 13 points.", "Between 0.5 and 5 eV, a small sphere of it in water absorbs with its most prominent peak at 1.93 eV, where its cross-section for each volume is 29 μm² per μm³ and ε is −2.9 + 5.0i for the polarisation that absorbs most. By 5 eV that cross-section has risen further, to 46. The sphere's plasmon needs ε₁ near −3.5 and a small ε₂.", "From 0.38 eV to 1.14 eV the crystal is hyperbolic: ε₁ is negative for one polarisation and positive for another, and in both larger in size than ε₂. The loss matters least at 1.05 eV, where ε is −14 + 8.6i across c and 12 + 7.0i along c. Its lower end is set by the positive ε₁, and just beyond it ε is 11 + 11i along c. Its upper end is set by the negative ε₁, and just beyond it ε is −9.5 + 9.6i across c."]}, "run_times": {"this_property": ["r²SCAN single point with independent-particle optics (11 atoms, 512 k-points, 144 bands, k·p interpolation between the k-points): 2.2 min on 4 vCPUs (Intel Xeon)."]}}